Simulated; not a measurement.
{"step": "CH3CH2CC* → CH3CHCC* + H*", "face": "CoSi₂(110)", "about": "Part of a network of reactions for the thermal atomic layer deposition of CoSi2 on itself. The slab was cut from the crystal at rev-vdW-DF2's lattice (a = 5.349 Å), and is 7.6 Å thick, with its lowest 60% of atoms held and Co and Si outermost. In rev-vdW-DF2 its surface energy is 16% above that of the lowest face that was tried, (111), at chemical potentials midway between those of the film's equilibria with its two neighbouring solids. In rev-vdW-DF2's tests of this slab with Cl, CO and an adatom, a finer k-mesh than the energies' moved an energy of adsorption by up to 0.03 eV (1.8%), a wider cell (where the site was the same) by 0.02 eV (1.3%), and more held layers by 0.03 eV (1.8%), where the percentages are of those energies' mean size.", "method": "Plane-wave PAW DFT in our DFT code. rev-vdW-DF2 made the structures and vibrations, from starts that learned potentials proposed, and r²SCAN+rVV10, optB88-vdW and RPBE are single points on those structures. optB88-vdW is close kin to rev-vdW-DF2, so their agreement shows little, and RPBE has no dispersion, so it binds large fragments too weakly. A star marks what is adsorbed. Each fragment is alone in its cell on a clean face, where a film that grows is crowded and rough. Energies are electronic, with no zero-point energy unless they say so. The slab is Co30Si60, with its lowest 54 atoms held, in a cell of 1.21 nm² by 25 Å, with a dipole correction. Its k-mesh is 2×2 shifted for structures and 3×3 shifted for energies, which are extrapolated from a Gaussian smearing of 0.2 eV. Each energy had a search for lower electronic states. rev-vdW-DF2's also tested for a magnet, and the other methods have spin only where it found one. Wavenumbers are with the slab held still, so by the reduced mass the stretch of a bond to one of its atoms is too low, by up to about half where that atom is much the lighter. Reactants and products are each at their lowest found, and apart, from runs that aren't among those timed here. Atoms count as bonded within 1.22 times the sum of their covalent radii plus 0.1 Å, and hollows of different stacking aren't told apart.", "search": "The learned potential PET-MAD began 18 scans and 40 guesses with the bonds half made, and refined the lowest, which it also tried at 24 other places. Another learned potential climbed from 32 copies of the lowest tops. DFT tried 4 of the lowest paths, and a lower one may exist. Moves between sites and conformers are taken to be faster than the step. One calculator jumped between all these structures, which is the likely cause of any warning on its trajectory's energy.", "known_errors": ["Against 15 barriers of small molecules on Ru, Rh, Ir and NiAl, derived from measurements (three are those of functionals that match molecular beams, one of them RPBE), the mean absolute error was 0.41 eV (46% of the mean size) in rev-vdW-DF2, 0.50 (55%) in r²SCAN+rVV10, 0.35 (39%) in optB88-vdW and 0.16 (18%) in RPBE. On average rev-vdW-DF2 put the 7 from the gas 0.56 eV (77%) too low, the 5 splittings on the surface 0.29 eV (31%) too low and the 3 recombinations 0.28 eV (22%) too high. In rev-vdW-DF2, 29 differences between them of over 0.2 eV (0.87 on average) were 58% off, and 86% had the right sign. So rev-vdW-DF2 missed our pass mark (0.2 eV and 25%, with differences under 50% off and 85% right in sign). RPBE met it. Trends between faces are barely tested. No measured case had a halogen, a precursor or a large ligand, or was on Mo or a silicide.", "A random 162 steps were searched again on PET-MAD alone, about three times as hard and from another seed. In rev-vdW-DF2 its top was over 0.1 eV lower (about 14% of a typical barrier) in 24, and that much higher in 11. Only 10 of the lower ones were converged saddles that lead to the products, and those were at most 0.5 eV lower.", "As a test of the program alone, VASP made r²SCAN+rVV10 single points on the same structures for 1099 steps of smaller fragments without spin. Its barriers differed from our DFT code's by a mean 0.004 eV (0.6% of their mean size), and by at most 0.03."], "outcome": "The top is a saddle that was converged on DFT's forces, with a negative curvature along its mode. DFT relaxations from its two sides gave the structures before and after it. Those could stop at 0.05 eV/Å, so either may be a shelf and no true minimum.", "top_above_the_reactants_eV": {"rev-vdW-DF2": 0.82, "r²SCAN+rVV10": 0.88, "optB88-vdW": 0.9, "RPBE": 1.09, "range": "0.27 eV, 29% of their mean size (0.08 eV without RPBE)"}, "reaction_energy_eV": {"rev-vdW-DF2": 0.31, "r²SCAN+rVV10": 0.33, "optB88-vdW": 0.31, "RPBE": 0.56, "range": "0.25 eV, 66% of their mean size (0.02 eV without RPBE)", "signs": "agree"}, "rates": {"about": "By transition-state theory, at kT/h over the highest in free energy of the top and the two sides, with no tunnelling, diffusion or count of equivalent paths. Where two fragments meet, a constant is per site, and is to be multiplied by both coverages. The adsorbate's atoms vibrate harmonically on a rigid slab, with imaginary modes and those under 50 cm⁻¹ raised to that, which understates the entropy of what is loosely bound.", "°C": [200, 300, 400], "forward": {"rev-vdW-DF2_zero_point_change_to_the_top_eV": -0.15, "rev-vdW-DF2_prefactor_over_the_top_at_300_°C_per_s": "9.8e+11", "log10_rate_constant_per_s": {"rev-vdW-DF2": [4.8, 6.1, 7.0], "r²SCAN+rVV10": [4.2, 5.6, 6.6], "optB88-vdW": [3.9, 5.4, 6.4], "RPBE": [1.9, 3.7, 5.0], "range": [2.9, 2.4, 2.0], "range_without_RPBE": [0.9, 0.7, 0.6]}}, "backward": {"rev-vdW-DF2_zero_point_change_to_the_top_eV": -0.01, "rev-vdW-DF2_prefactor_over_the_top_at_300_°C_per_s": "6.7e+12", "log10_rate_constant_per_s": {"rev-vdW-DF2": [7.5, 8.5, 9.2], "r²SCAN+rVV10": [7.1, 8.1, 8.8], "optB88-vdW": [6.6, 7.7, 8.5], "RPBE": [7.3, 8.3, 9.0], "range": [0.9, 0.8, 0.7], "range_without_RPBE": [0.9, 0.8, 0.7]}}}, "in_rev-vdW-DF2": {"apart": {"CH3CH2CC*": "C to 1 Co and 1 Si (×2)", "CH3CHCC*": "C to 1 Co and 2 Si; C to 1 Si (×2)", "H*": "H to 1 Co and 1 Si"}, "along_the_path": {"before": {"eV_against_the_top_on_the_structures_mesh": -0.4, "parting_C3–H5_Å": 1.1, "bonded": "C to 1 Co and 2 Si (×2)"}, "top": {"eV_against_the_top_on_the_structures_mesh": 0.0, "parting_C3–H5_Å": 1.64, "bonded": "C to 2 Si; C to 1 Co and 1 Si; C to 1 Co; H to 1 Co"}, "after": {"eV_against_the_top_on_the_structures_mesh": -0.29, "parting_C3–H5_Å": 2.51, "bonded": "C to 2 Si; C to 1 Co and 1 Si; C to 1 Co; H to 1 Co and 1 Si"}}, "at_the_top": {"bonds_to_the_slab_Å": {"C1–Si(s)": [1.82, 1.85], "C2–Si(s)": [1.94], "C2–Co(s)": [2.04], "C3–Co(s)": [2.15], "H5–Co(s)": [1.52]}, "own_bonds_Å": {"C1–C2": 1.51, "C2–C3": 1.45, "C3–H4": 1.1, "C3–C6": 1.51, "C6–H7": 1.1, "C6–H8": 1.1, "C6–H9": 1.1}, "bader_charge_e": -2.21, "bader_charges_e": {"C1": -1.49, "C2": -0.71, "C3": -0.06, "H4": 0.04, "H5": -0.08, "C6": 0.04, "H7": 0.02, "H8": 0.01, "H9": 0.01}, "work_function_eV": {"clean": 5.09, "with_it": 4.61}, "d_band_centre_of_the_bonded_atoms_when_clean_eV": -1.17, "largest_move_of_a_slab_atom_Å": 0.39, "wavenumbers_cm-1": "734i 129 135 213 256 295 357 459 490 532 612 754 884 956 1013 1060 1095 1183 1335 1361 1423 1433 1889 2932 2964 2995 3014", "structure_Å": "C1 0.00 0.00 0.54; C2 0.25 1.42 0.99; C3 1.18 1.58 2.10; H4 1.51 0.63 2.55; H5 2.69 1.89 1.54; C6 1.05 2.71 3.09; H7 0.27 2.45 3.83; H8 0.77 3.65 2.61; H9 1.99 2.87 3.64; Si(s) -1.41 -1.11 0.10; Si(s) 1.65 -0.44 -0.08; Co(s) 2.04 1.94 0.16; Si(s) -0.14 3.08 0.06"}}, "run_times": ["a search for a fragment's poses with the learned potential PET-MAD (99 atoms): 582 s on 16 vCPUs (Intel Xeon).", "a search for a step's saddles with the learned potential PET-MAD (99 atoms): 893 s on 16 vCPUs (AMD EPYC).", "rev-vdW-DF2 search for a saddle and its ends in our DFT code, with the learned potential PET-MAD choosing the steps, 2 runs (99 atoms): 598 to 1,184 s each on 16 vCPUs (AMD EPYC).", "rev-vdW-DF2 relaxation of a slab in our DFT code (90 atoms): 25 s on 16 vCPUs (AMD EPYC).", "rev-vdW-DF2 single point on a slab in our DFT code, with a search for lower electronic states, 3 runs (90 to 99 atoms): 59 to 470 s each on 16 vCPUs (AMD EPYC, Intel Xeon).", "r²SCAN+rVV10 single point on a slab in our DFT code, with a search for lower electronic states, 2 runs (90 to 99 atoms): 132 to 353 s each on 16 vCPUs (AMD EPYC, Intel Xeon).", "optB88-vdW single point on a slab in our DFT code, with a search for lower electronic states, 2 runs (90 to 99 atoms): 112 to 154 s each on 16 vCPUs (Intel Xeon).", "RPBE single point on a slab in our DFT code, with a search for lower electronic states, 2 runs (90 to 99 atoms): 38 to 83 s each on 16 vCPUs (AMD EPYC, Intel Xeon).", "searches for saddles and their ends with a learned potential, and not DFT (99 atoms): 23 s on one shared H100.", "rev-vdW-DF2 force constants of an adsorbate by finite differences in our DFT code, 2 runs (99 atoms): 464 to 873 s each on 16 vCPUs (AMD EPYC, Intel Xeon)."]}